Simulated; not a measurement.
{"series": "A radical takes an atom from the surface (the etchant: CF₃; the atom's end groups: H; the atom's bonds to the solid: 3; the kind of bond: an end group's)", "what_changes": "the surface and its site", "about": "These values are gathered from the members' own records, and the series may have further members that aren't given here. A pair of members is compared in the methods that have both. The methods disagree on it if two put it in opposite orders, each by more than any stated margin, and it's otherwise too close to tell if one is within that margin. Signs are counted likewise. A percentage is null where the mean size is within the margin. Agreement between methods doesn't show that they're right.", "quantities": [{"quantity": "the barrier from the lowest earlier minimum on the surface to the saddle, in eV", "methods_and_checks": ["Plane-wave PAW DFT on slabs in VASP 6.6.1, with no zero-point terms. A learned potential proposed the structures, r²SCAN+rVV10 converged them, and any other method is a single point on those. For five abstractions of H from silanes and germane by H or Br atoms in the gas, whose measured activation energies are 0.03 to 0.22 eV, r²SCAN+rVV10 and HSE06-D3(BJ) gave no barrier, and CCSD(T) on r²SCAN+rVV10's paths was 67% too low, so all missed our mark. These checks, and any counts of repeated searches, are from calculations in our DFT code, another code. The quickest 26 of 28 steps that were searched afresh in both codes had the same sort of outcome, though in one a search found only a part of the path. Their r²SCAN+rVV10 barriers and other energies differed by a mean 0.018 eV (under 2%), and by at most 0.05 eV but for two reaction energies (0.13 and 0.28 eV), whose searches probably found different products. The other 2 weren't compared. RPBE has no dispersion term, so can put a state that dispersion binds, as it does a large adsorbed molecule, far too high. The methods' agreement is therefore also counted without it. A value “on a cluster” is a hybrid's on the slab, corrected to the named method on a cluster that is cut from it, and so isn't independent of that hybrid's."], "members": [{"member": "4H-SiC(000-1), with one H on each top C atom; site 1; (*Si)₃CH; bond to H", "note": "Its own record lists a doubt.", "r²SCAN+rVV10": 0.14, "CCSD(T) on a cluster": 0.31, "HSE06-D3(BJ)": 0.2, "rev-vdW-DF2": 0.04, "RPBE": 0.17, "ωB97M-V on a cluster": 0.3}, {"member": "4H-SiC(0001), with one H on each top Si atom; site 1; (*C)₃SiH; bond to H", "note": "Its own record lists a doubt.", "r²SCAN+rVV10": 0.13, "CCSD(T) on a cluster": 0.29, "HSE06-D3(BJ)": 0.14, "rev-vdW-DF2": 0.03, "RPBE": 0.12, "ωB97M-V on a cluster": 0.24}, {"member": "Ge(100)-(2×1), with one H on each dimer atom; site 1; (*Ge)₂(*GeH)GeH; bond to H", "note": "A path with no barrier was found."}, {"member": "Ge(110), with one H on each top Ge atom; site 1; (*Ge)(*GeH)₂GeH; bond to H", "note": "A path with no barrier was found."}, {"member": "Ge(111), with one H on each top Ge atom; site 1; (*Ge)₃GeH; bond to H", "note": "A path with no barrier was found."}, {"member": "Si(100)-(2×1), with one H on each dimer atom; site 1; (*Si)₂(*SiH)SiH; bond to H", "note": "Its own record lists a doubt.", "r²SCAN+rVV10": 0.04, "CCSD(T) on a cluster": 0.15, "HSE06-D3(BJ)": 0.06, "rev-vdW-DF2": -0.03, "RPBE": 0.03, "ωB97M-V on a cluster": 0.12}, {"member": "Si(110), with one H on each top Si atom; site 1; (*Si)(*SiH)₂SiH; bond to H", "note": "Its own record lists a doubt.", "r²SCAN+rVV10": 0.07, "CCSD(T) on a cluster": 0.16, "HSE06-D3(BJ)": 0.06, "rev-vdW-DF2": -0.02, "RPBE": -0.01, "ωB97M-V on a cluster": 0.13}, {"member": "Si(111), with one H on each top Si atom; site 1; (*Si)₃SiH; bond to H", "note": "A path with no barrier was found."}, {"member": "diamond(100)-(2×1), with one H on each dimer atom; site 1; (*C)₂(*CH)CH; bond to H", "note": "Its own record lists a doubt.", "r²SCAN+rVV10": 0.24, "CCSD(T) on a cluster": 0.45, "HSE06-D3(BJ)": 0.32, "rev-vdW-DF2": 0.17, "RPBE": 0.36, "ωB97M-V on a cluster": 0.41}, {"member": "diamond(111), with one H on each top C atom; site 1; (*C)₃CH; bond to H", "note": "Its own record lists a doubt.", "r²SCAN+rVV10": 0.18, "CCSD(T) on a cluster": 0.43, "HSE06-D3(BJ)": 0.28, "rev-vdW-DF2": 0.12, "RPBE": 0.34, "ωB97M-V on a cluster": 0.38}], "agreement": {"margin": 0.03, "all methods but CCSD(T) on a cluster and RPBE and ωB97M-V on a cluster": {"on_each_member's_sign": {"agree": 3, "disagree": 0, "too_close_to_tell": 3}, "on_each_pair's_order": {"agree": 13, "disagree": 0, "too_close_to_tell": 2}}, "all methods": {"on_each_member's_sign": {"agree": 3, "disagree": 0, "too_close_to_tell": 3}, "on_each_pair's_order": {"agree": 12, "disagree": 0, "too_close_to_tell": 3}}, "HSE06-D3(BJ) against r²SCAN+rVV10": {"on_each_member's_sign": {"agree": 6, "disagree": 0}, "on_each_pair's_order": {"agree": 13, "disagree": 0, "too_close_to_tell": 2}, "mean_difference": 0.0433, "mean_absolute_difference_as_percent_of_the_mean_size": 35.0, "mean_absolute_difference_in_changes_between_members_as_percent_of_their_mean_size": 59.7}, "rev-vdW-DF2 against r²SCAN+rVV10": {"on_each_member's_sign": {"agree": 3, "disagree": 0, "too_close_to_tell": 3}, "on_each_pair's_order": {"agree": 13, "disagree": 0, "too_close_to_tell": 2}, "mean_difference": -0.0817, "mean_absolute_difference_as_percent_of_the_mean_size": 61.2, "mean_absolute_difference_in_changes_between_members_as_percent_of_their_mean_size": 23.1}, "CCSD(T) on a cluster against r²SCAN+rVV10": {"on_each_member's_sign": {"agree": 6, "disagree": 0}, "on_each_pair's_order": {"agree": 12, "disagree": 0, "too_close_to_tell": 3}, "mean_difference": 0.165, "mean_absolute_difference_as_percent_of_the_mean_size": 123.8, "mean_absolute_difference_in_changes_between_members_as_percent_of_their_mean_size": 82.8}, "RPBE against r²SCAN+rVV10": {"on_each_member's_sign": {"agree": 4, "disagree": 0, "too_close_to_tell": 2}, "on_each_pair's_order": {"agree": 12, "disagree": 0, "too_close_to_tell": 3}, "mean_difference": 0.035, "mean_absolute_difference_as_percent_of_the_mean_size": 51.3, "mean_absolute_difference_in_changes_between_members_as_percent_of_their_mean_size": 121.6}, "ωB97M-V on a cluster against r²SCAN+rVV10": {"on_each_member's_sign": {"agree": 6, "disagree": 0}, "on_each_pair's_order": {"agree": 12, "disagree": 0, "too_close_to_tell": 3}, "mean_difference": 0.13, "mean_absolute_difference_as_percent_of_the_mean_size": 97.5, "mean_absolute_difference_in_changes_between_members_as_percent_of_their_mean_size": 76.1}}}, {"quantity": "the largest rise on the whole way from the reactants to the products, any desorption included, in eV", "methods_and_checks": ["Plane-wave PAW DFT on slabs in VASP 6.6.1, with no zero-point terms. A learned potential proposed the structures, r²SCAN+rVV10 converged them, and any other method is a single point on those. For five abstractions of H from silanes and germane by H or Br atoms in the gas, whose measured activation energies are 0.03 to 0.22 eV, r²SCAN+rVV10 and HSE06-D3(BJ) gave no barrier, and CCSD(T) on r²SCAN+rVV10's paths was 67% too low, so all missed our mark. These checks, and any counts of repeated searches, are from calculations in our DFT code, another code. The quickest 26 of 28 steps that were searched afresh in both codes had the same sort of outcome, though in one a search found only a part of the path. Their r²SCAN+rVV10 barriers and other energies differed by a mean 0.018 eV (under 2%), and by at most 0.05 eV but for two reaction energies (0.13 and 0.28 eV), whose searches probably found different products. The other 2 weren't compared. RPBE has no dispersion term, so can put a state that dispersion binds, as it does a large adsorbed molecule, far too high. The methods' agreement is therefore also counted without it. A value “on a cluster” is a hybrid's on the slab, corrected to the named method on a cluster that is cut from it, and so isn't independent of that hybrid's."], "members": [{"member": "4H-SiC(000-1), with one H on each top C atom; site 1; (*Si)₃CH; bond to H", "note": "Its own record lists a doubt.", "r²SCAN+rVV10": 0.29, "CCSD(T) on a cluster": 0.31, "HSE06-D3(BJ)": 0.3, "rev-vdW-DF2": 0.31, "RPBE": 0.27, "ωB97M-V on a cluster": 0.3}, {"member": "4H-SiC(0001), with one H on each top Si atom; site 1; (*C)₃SiH; bond to H", "note": "Its own record lists a doubt.", "r²SCAN+rVV10": 0.15, "CCSD(T) on a cluster": 0.29, "HSE06-D3(BJ)": 0.17, "rev-vdW-DF2": 0.15, "RPBE": 0.21, "ωB97M-V on a cluster": 0.24}, {"member": "Ge(100)-(2×1), with one H on each dimer atom; site 1; (*Ge)₂(*GeH)GeH; bond to H", "note": "No saddle was found. Its own record lists a doubt.", "r²SCAN+rVV10": 0.18, "HSE06-D3(BJ)": 0.18, "rev-vdW-DF2": 0.16, "RPBE": 0.0, "ωB97M-V on a cluster": 0.16}, {"member": "Ge(110), with one H on each top Ge atom; site 1; (*Ge)(*GeH)₂GeH; bond to H", "note": "No saddle was found. Its own record lists a doubt.", "r²SCAN+rVV10": 0.18, "HSE06-D3(BJ)": 0.18, "rev-vdW-DF2": 0.15, "RPBE": 0.08, "ωB97M-V on a cluster": 0.15}, {"member": "Ge(111), with one H on each top Ge atom; site 1; (*Ge)₃GeH; bond to H", "note": "A path with no barrier was found. The rise from the adsorbed complex is unknown."}, {"member": "Si(100)-(2×1), with one H on each dimer atom; site 1; (*Si)₂(*SiH)SiH; bond to H", "note": "Its own record lists a doubt.", "r²SCAN+rVV10": 0.21, "CCSD(T) on a cluster": 0.16, "HSE06-D3(BJ)": 0.17, "rev-vdW-DF2": 0.18, "RPBE": 0.18, "ωB97M-V on a cluster": 0.15}, {"member": "Si(110), with one H on each top Si atom; site 1; (*Si)(*SiH)₂SiH; bond to H", "note": "Its own record lists a doubt.", "r²SCAN+rVV10": 0.16, "CCSD(T) on a cluster": 0.16, "HSE06-D3(BJ)": 0.16, "rev-vdW-DF2": 0.16, "RPBE": 0.1, "ωB97M-V on a cluster": 0.13}, {"member": "Si(111), with one H on each top Si atom; site 1; (*Si)₃SiH; bond to H", "note": "A path with no barrier was found. The rise from the adsorbed complex is unknown."}, {"member": "diamond(100)-(2×1), with one H on each dimer atom; site 1; (*C)₂(*CH)CH; bond to H", "note": "Its own record lists a doubt.", "r²SCAN+rVV10": 0.31, "CCSD(T) on a cluster": 0.45, "HSE06-D3(BJ)": 0.32, "rev-vdW-DF2": 0.29, "RPBE": 0.45, "ωB97M-V on a cluster": 0.41}, {"member": "diamond(111), with one H on each top C atom; site 1; (*C)₃CH; bond to H", "note": "Its own record lists a doubt.", "r²SCAN+rVV10": 0.3, "CCSD(T) on a cluster": 0.43, "HSE06-D3(BJ)": 0.28, "rev-vdW-DF2": 0.28, "RPBE": 0.4, "ωB97M-V on a cluster": 0.38}], "agreement": {"margin": 0.03, "all methods but CCSD(T) on a cluster and RPBE and ωB97M-V on a cluster": {"on_each_member's_sign": {"agree": 8, "disagree": 0}, "on_each_pair's_order": {"agree": 15, "disagree": 0, "too_close_to_tell": 13}}, "all methods": {"on_each_member's_sign": {"agree": 7, "disagree": 0, "too_close_to_tell": 1}, "on_each_pair's_order": {"agree": 14, "disagree": 1, "too_close_to_tell": 13}}, "HSE06-D3(BJ) against r²SCAN+rVV10": {"on_each_member's_sign": {"agree": 8, "disagree": 0}, "on_each_pair's_order": {"agree": 15, "disagree": 0, "too_close_to_tell": 13}, "mean_difference": -0.0025, "mean_absolute_difference_as_percent_of_the_mean_size": 5.6, "mean_absolute_difference_in_changes_between_members_as_percent_of_their_mean_size": 27.5}, "rev-vdW-DF2 against r²SCAN+rVV10": {"on_each_member's_sign": {"agree": 8, "disagree": 0}, "on_each_pair's_order": {"agree": 15, "disagree": 0, "too_close_to_tell": 13}, "mean_difference": -0.0125, "mean_absolute_difference_as_percent_of_the_mean_size": 7.9, "mean_absolute_difference_in_changes_between_members_as_percent_of_their_mean_size": 25.7}, "RPBE against r²SCAN+rVV10": {"on_each_member's_sign": {"agree": 7, "disagree": 0, "too_close_to_tell": 1}, "on_each_pair's_order": {"agree": 16, "disagree": 0, "too_close_to_tell": 12}, "mean_difference": -0.0112, "mean_absolute_difference_as_percent_of_the_mean_size": 38.8, "mean_absolute_difference_in_changes_between_members_as_percent_of_their_mean_size": 165.6}, "ωB97M-V on a cluster against r²SCAN+rVV10": {"on_each_member's_sign": {"agree": 8, "disagree": 0}, "on_each_pair's_order": {"agree": 15, "disagree": 1, "too_close_to_tell": 12}, "mean_difference": 0.0175, "mean_absolute_difference_as_percent_of_the_mean_size": 23.6, "mean_absolute_difference_in_changes_between_members_as_percent_of_their_mean_size": 95.4}, "CCSD(T) on a cluster against r²SCAN+rVV10": {"on_each_member's_sign": {"agree": 6, "disagree": 0}, "on_each_pair's_order": {"agree": 8, "disagree": 1, "too_close_to_tell": 6}, "mean_difference": 0.0633, "mean_absolute_difference_as_percent_of_the_mean_size": 33.8, "mean_absolute_difference_in_changes_between_members_as_percent_of_their_mean_size": 113.8}}}, {"quantity": "the saddle's energy from the gas, in eV", "methods_and_checks": ["Plane-wave PAW DFT on slabs in VASP 6.6.1, with no zero-point terms. A learned potential proposed the structures, r²SCAN+rVV10 converged them, and any other method is a single point on those. For five abstractions of H from silanes and germane by H or Br atoms in the gas, whose measured activation energies are 0.03 to 0.22 eV, r²SCAN+rVV10 and HSE06-D3(BJ) gave no barrier, and CCSD(T) on r²SCAN+rVV10's paths was 67% too low, so all missed our mark. These checks, and any counts of repeated searches, are from calculations in our DFT code, another code. The quickest 26 of 28 steps that were searched afresh in both codes had the same sort of outcome, though in one a search found only a part of the path. Their r²SCAN+rVV10 barriers and other energies differed by a mean 0.018 eV (under 2%), and by at most 0.05 eV but for two reaction energies (0.13 and 0.28 eV), whose searches probably found different products. The other 2 weren't compared. RPBE has no dispersion term, so can put a state that dispersion binds, as it does a large adsorbed molecule, far too high. The methods' agreement is therefore also counted without it. A value “on a cluster” is a hybrid's on the slab, corrected to the named method on a cluster that is cut from it, and so isn't independent of that hybrid's."], "members": [{"member": "4H-SiC(000-1), with one H on each top C atom; site 1; (*Si)₃CH; bond to H", "note": "Its own record lists a doubt.", "r²SCAN+rVV10": -0.05, "CCSD(T) on a cluster": 0.16, "HSE06-D3(BJ)": 0.03, "rev-vdW-DF2": -0.14, "RPBE": 0.27, "ωB97M-V on a cluster": 0.13}, {"member": "4H-SiC(0001), with one H on each top Si atom; site 1; (*C)₃SiH; bond to H", "note": "Its own record lists a doubt.", "r²SCAN+rVV10": -0.04, "CCSD(T) on a cluster": 0.15, "HSE06-D3(BJ)": -0.02, "rev-vdW-DF2": -0.13, "RPBE": 0.21, "ωB97M-V on a cluster": 0.09}, {"member": "Ge(100)-(2×1), with one H on each dimer atom; site 1; (*Ge)₂(*GeH)GeH; bond to H", "note": "A path with no barrier was found."}, {"member": "Ge(110), with one H on each top Ge atom; site 1; (*Ge)(*GeH)₂GeH; bond to H", "note": "A path with no barrier was found."}, {"member": "Ge(111), with one H on each top Ge atom; site 1; (*Ge)₃GeH; bond to H", "note": "A path with no barrier was found."}, {"member": "Si(100)-(2×1), with one H on each dimer atom; site 1; (*Si)₂(*SiH)SiH; bond to H", "note": "Its own record lists a doubt.", "r²SCAN+rVV10": -0.12, "CCSD(T) on a cluster": 0.03, "HSE06-D3(BJ)": -0.08, "rev-vdW-DF2": -0.18, "RPBE": 0.18, "ωB97M-V on a cluster": -0.01}, {"member": "Si(110), with one H on each top Si atom; site 1; (*Si)(*SiH)₂SiH; bond to H", "note": "Its own record lists a doubt.", "r²SCAN+rVV10": -0.11, "CCSD(T) on a cluster": 0.03, "HSE06-D3(BJ)": -0.08, "rev-vdW-DF2": -0.19, "RPBE": 0.1, "ωB97M-V on a cluster": -0.01}, {"member": "Si(111), with one H on each top Si atom; site 1; (*Si)₃SiH; bond to H", "note": "A path with no barrier was found."}, {"member": "diamond(100)-(2×1), with one H on each dimer atom; site 1; (*C)₂(*CH)CH; bond to H", "note": "Its own record lists a doubt.", "r²SCAN+rVV10": 0.05, "CCSD(T) on a cluster": 0.33, "HSE06-D3(BJ)": 0.18, "rev-vdW-DF2": 0.0, "RPBE": 0.45, "ωB97M-V on a cluster": 0.28}, {"member": "diamond(111), with one H on each top C atom; site 1; (*C)₃CH; bond to H", "note": "Its own record lists a doubt.", "r²SCAN+rVV10": -0.02, "CCSD(T) on a cluster": 0.29, "HSE06-D3(BJ)": 0.13, "rev-vdW-DF2": -0.07, "RPBE": 0.4, "ωB97M-V on a cluster": 0.23}], "agreement": {"margin": 0.03, "all methods but CCSD(T) on a cluster and RPBE and ωB97M-V on a cluster": {"on_each_member's_sign": {"agree": 2, "disagree": 1, "too_close_to_tell": 3}, "on_each_pair's_order": {"agree": 11, "disagree": 0, "too_close_to_tell": 4}}, "all methods": {"on_each_member's_sign": {"agree": 0, "disagree": 5, "too_close_to_tell": 1}, "on_each_pair's_order": {"agree": 10, "disagree": 0, "too_close_to_tell": 5}}, "HSE06-D3(BJ) against r²SCAN+rVV10": {"on_each_member's_sign": {"agree": 3, "disagree": 0, "too_close_to_tell": 3}, "on_each_pair's_order": {"agree": 11, "disagree": 0, "too_close_to_tell": 4}, "mean_difference": 0.075, "mean_absolute_difference_as_percent_of_the_mean_size": 115.4, "mean_absolute_difference_in_changes_between_members_as_percent_of_their_mean_size": 87.6}, "rev-vdW-DF2 against r²SCAN+rVV10": {"on_each_member's_sign": {"agree": 4, "disagree": 0, "too_close_to_tell": 2}, "on_each_pair's_order": {"agree": 11, "disagree": 0, "too_close_to_tell": 4}, "mean_difference": -0.07, "mean_absolute_difference_as_percent_of_the_mean_size": 107.7, "mean_absolute_difference_in_changes_between_members_as_percent_of_their_mean_size": 30.1}, "CCSD(T) on a cluster against r²SCAN+rVV10": {"on_each_member's_sign": {"agree": 1, "disagree": 2, "too_close_to_tell": 3}, "on_each_pair's_order": {"agree": 11, "disagree": 0, "too_close_to_tell": 4}, "mean_difference": 0.213, "mean_absolute_difference_as_percent_of_the_mean_size": 328.2, "mean_absolute_difference_in_changes_between_members_as_percent_of_their_mean_size": 111.5}, "RPBE against r²SCAN+rVV10": {"on_each_member's_sign": {"agree": 1, "disagree": 4, "too_close_to_tell": 1}, "on_each_pair's_order": {"agree": 10, "disagree": 0, "too_close_to_tell": 5}, "mean_difference": 0.317, "mean_absolute_difference_as_percent_of_the_mean_size": 487.2, "mean_absolute_difference_in_changes_between_members_as_percent_of_their_mean_size": 134.5}, "ωB97M-V on a cluster against r²SCAN+rVV10": {"on_each_member's_sign": {"agree": 1, "disagree": 2, "too_close_to_tell": 3}, "on_each_pair's_order": {"agree": 11, "disagree": 0, "too_close_to_tell": 4}, "mean_difference": 0.167, "mean_absolute_difference_as_percent_of_the_mean_size": 256.4, "mean_absolute_difference_in_changes_between_members_as_percent_of_their_mean_size": 102.7}}}, {"quantity": "the adsorption energy, in eV", "methods_and_checks": ["Plane-wave PAW DFT on slabs in VASP 6.6.1, with no zero-point terms. A learned potential proposed the structures, r²SCAN+rVV10 converged them, and any other method is a single point on those. For five abstractions of H from silanes and germane by H or Br atoms in the gas, whose measured activation energies are 0.03 to 0.22 eV, r²SCAN+rVV10 and HSE06-D3(BJ) gave no barrier, and CCSD(T) on r²SCAN+rVV10's paths was 67% too low, so all missed our mark. These checks, and any counts of repeated searches, are from calculations in our DFT code, another code. The quickest 26 of 28 steps that were searched afresh in both codes had the same sort of outcome, though in one a search found only a part of the path. Their r²SCAN+rVV10 barriers and other energies differed by a mean 0.018 eV (under 2%), and by at most 0.05 eV but for two reaction energies (0.13 and 0.28 eV), whose searches probably found different products. The other 2 weren't compared. RPBE has no dispersion term, so can put a state that dispersion binds, as it does a large adsorbed molecule, far too high. The methods' agreement is therefore also counted without it. A value “on a cluster” is a hybrid's on the slab, corrected to the named method on a cluster that is cut from it, and so isn't independent of that hybrid's."], "members": [{"member": "4H-SiC(000-1), with one H on each top C atom; site 1; (*Si)₃CH; bond to H", "note": "Its own record lists a doubt.", "r²SCAN+rVV10": -0.2, "CCSD(T) on a cluster": -0.16, "HSE06-D3(BJ)": -0.17, "rev-vdW-DF2": -0.18, "RPBE": 0.1, "ωB97M-V on a cluster": -0.17}, {"member": "4H-SiC(0001), with one H on each top Si atom; site 1; (*C)₃SiH; bond to H", "note": "Its own record lists a doubt.", "r²SCAN+rVV10": -0.17, "CCSD(T) on a cluster": -0.14, "HSE06-D3(BJ)": -0.16, "rev-vdW-DF2": -0.16, "RPBE": 0.09, "ωB97M-V on a cluster": -0.15}, {"member": "Ge(110), with one H on each top Ge atom; site 1; (*Ge)(*GeH)₂GeH; bond to H", "note": "Its own record lists a doubt.", "r²SCAN+rVV10": -0.18, "HSE06-D3(BJ)": -0.15, "rev-vdW-DF2": -0.17, "RPBE": 0.08, "ωB97M-V on a cluster": -0.14}, {"member": "Ge(111), with one H on each top Ge atom; site 1; (*Ge)₃GeH; bond to H", "note": "Its own record lists a doubt.", "r²SCAN+rVV10": -0.13, "HSE06-D3(BJ)": -0.13, "rev-vdW-DF2": -0.14, "RPBE": 0.08, "ωB97M-V on a cluster": -0.11}, {"member": "Si(100)-(2×1), with one H on each dimer atom; site 1; (*Si)₂(*SiH)SiH; bond to H", "note": "Its own record lists a doubt.", "r²SCAN+rVV10": -0.17, "CCSD(T) on a cluster": -0.13, "HSE06-D3(BJ)": -0.14, "rev-vdW-DF2": -0.15, "RPBE": 0.16, "ωB97M-V on a cluster": -0.14}, {"member": "Si(110), with one H on each top Si atom; site 1; (*Si)(*SiH)₂SiH; bond to H", "note": "Its own record lists a doubt.", "r²SCAN+rVV10": -0.18, "CCSD(T) on a cluster": -0.14, "HSE06-D3(BJ)": -0.14, "rev-vdW-DF2": -0.17, "RPBE": 0.1, "ωB97M-V on a cluster": -0.14}, {"member": "Si(111), with one H on each top Si atom; site 1; (*Si)₃SiH; bond to H", "note": "Its own record lists a doubt.", "r²SCAN+rVV10": -0.18, "CCSD(T) on a cluster": -0.14, "HSE06-D3(BJ)": -0.15, "rev-vdW-DF2": -0.16, "RPBE": 0.12, "ωB97M-V on a cluster": -0.15}, {"member": "diamond(100)-(2×1), with one H on each dimer atom; site 1; (*C)₂(*CH)CH; bond to H", "note": "Its own record lists a doubt.", "r²SCAN+rVV10": -0.19, "CCSD(T) on a cluster": -0.12, "HSE06-D3(BJ)": -0.13, "rev-vdW-DF2": -0.16, "RPBE": 0.09, "ωB97M-V on a cluster": -0.13}, {"member": "diamond(111), with one H on each top C atom; site 1; (*C)₃CH; bond to H", "note": "Its own record lists a doubt.", "r²SCAN+rVV10": -0.2, "CCSD(T) on a cluster": -0.14, "HSE06-D3(BJ)": -0.15, "rev-vdW-DF2": -0.18, "RPBE": 0.07, "ωB97M-V on a cluster": -0.15}], "agreement": {"margin": 0.03, "all methods but CCSD(T) on a cluster and RPBE and ωB97M-V on a cluster": {"on_each_member's_sign": {"agree": 9, "disagree": 0}, "on_each_pair's_order": {"agree": 1, "disagree": 0, "too_close_to_tell": 35}}, "all methods": {"on_each_member's_sign": {"agree": 0, "disagree": 9}, "on_each_pair's_order": {"agree": 0, "disagree": 2, "too_close_to_tell": 34}}, "HSE06-D3(BJ) against r²SCAN+rVV10": {"on_each_member's_sign": {"agree": 9, "disagree": 0}, "on_each_pair's_order": {"agree": 1, "disagree": 0, "too_close_to_tell": 35}, "mean_difference": 0.0311, "mean_absolute_difference_as_percent_of_the_mean_size": 17.5, "mean_absolute_difference_in_changes_between_members_as_percent_of_their_mean_size": null}, "rev-vdW-DF2 against r²SCAN+rVV10": {"on_each_member's_sign": {"agree": 9, "disagree": 0}, "on_each_pair's_order": {"agree": 2, "disagree": 0, "too_close_to_tell": 34}, "mean_difference": 0.0144, "mean_absolute_difference_as_percent_of_the_mean_size": 9.4, "mean_absolute_difference_in_changes_between_members_as_percent_of_their_mean_size": null}, "RPBE against r²SCAN+rVV10": {"on_each_member's_sign": {"agree": 0, "disagree": 9}, "on_each_pair's_order": {"agree": 0, "disagree": 2, "too_close_to_tell": 34}, "mean_difference": 0.277, "mean_absolute_difference_as_percent_of_the_mean_size": 155.6, "mean_absolute_difference_in_changes_between_members_as_percent_of_their_mean_size": null}, "ωB97M-V on a cluster against r²SCAN+rVV10": {"on_each_member's_sign": {"agree": 9, "disagree": 0}, "on_each_pair's_order": {"agree": 4, "disagree": 0, "too_close_to_tell": 32}, "mean_difference": 0.0356, "mean_absolute_difference_as_percent_of_the_mean_size": 20.0, "mean_absolute_difference_in_changes_between_members_as_percent_of_their_mean_size": null}, "CCSD(T) on a cluster against r²SCAN+rVV10": {"on_each_member's_sign": {"agree": 7, "disagree": 0}, "on_each_pair's_order": {"agree": 0, "disagree": 0, "too_close_to_tell": 21}, "mean_difference": 0.0457, "mean_absolute_difference_as_percent_of_the_mean_size": 24.8, "mean_absolute_difference_in_changes_between_members_as_percent_of_their_mean_size": null}}}, {"quantity": "the reaction energy, in eV", "methods_and_checks": ["Plane-wave PAW DFT on slabs in VASP 6.6.1, with no zero-point terms. A learned potential proposed the structures, r²SCAN+rVV10 converged them, and any other method is a single point on those. For five abstractions of H from silanes and germane by H or Br atoms in the gas, whose measured activation energies are 0.03 to 0.22 eV, r²SCAN+rVV10 and HSE06-D3(BJ) gave no barrier, and CCSD(T) on r²SCAN+rVV10's paths was 67% too low, so all missed our mark. These checks, and any counts of repeated searches, are from calculations in our DFT code, another code. The quickest 26 of 28 steps that were searched afresh in both codes had the same sort of outcome, though in one a search found only a part of the path. Their r²SCAN+rVV10 barriers and other energies differed by a mean 0.018 eV (under 2%), and by at most 0.05 eV but for two reaction energies (0.13 and 0.28 eV), whose searches probably found different products. The other 2 weren't compared. RPBE has no dispersion term, so can put a state that dispersion binds, as it does a large adsorbed molecule, far too high. The methods' agreement is therefore also counted without it. A value “on a cluster” is a hybrid's on the slab, corrected to the named method on a cluster that is cut from it, and so isn't independent of that hybrid's."], "members": [{"member": "4H-SiC(000-1), with one H on each top C atom; site 1; (*Si)₃CH; bond to H", "note": "Its own record lists a doubt.", "r²SCAN+rVV10": -0.25, "CCSD(T) on a cluster": -0.32, "HSE06-D3(BJ)": -0.24, "rev-vdW-DF2": -0.27, "RPBE": -0.3, "ωB97M-V on a cluster": -0.3}, {"member": "4H-SiC(0001), with one H on each top Si atom; site 1; (*C)₃SiH; bond to H", "note": "Its own record lists a doubt.", "r²SCAN+rVV10": -0.69, "CCSD(T) on a cluster": -0.71, "HSE06-D3(BJ)": -0.71, "rev-vdW-DF2": -0.76, "RPBE": -0.8, "ωB97M-V on a cluster": -0.66}, {"member": "Ge(100)-(2×1), with one H on each dimer atom; site 1; (*Ge)₂(*GeH)GeH; bond to H", "note": "Its own record lists a doubt.", "r²SCAN+rVV10": -1.47, "HSE06-D3(BJ)": -1.55, "rev-vdW-DF2": -1.61, "RPBE": -1.58, "ωB97M-V on a cluster": -1.64}, {"member": "Ge(110), with one H on each top Ge atom; site 1; (*Ge)(*GeH)₂GeH; bond to H", "note": "Its own record lists a doubt.", "r²SCAN+rVV10": -1.47, "HSE06-D3(BJ)": -1.54, "rev-vdW-DF2": -1.63, "RPBE": -1.61, "ωB97M-V on a cluster": -1.64}, {"member": "Ge(111), with one H on each top Ge atom; site 1; (*Ge)₃GeH; bond to H", "note": "Its own record lists a doubt.", "r²SCAN+rVV10": -1.46, "HSE06-D3(BJ)": -1.53, "rev-vdW-DF2": -1.6, "RPBE": -1.58, "ωB97M-V on a cluster": -1.63}, {"member": "Si(100)-(2×1), with one H on each dimer atom; site 1; (*Si)₂(*SiH)SiH; bond to H", "note": "Its own record lists a doubt.", "r²SCAN+rVV10": -1.13, "CCSD(T) on a cluster": -1.29, "HSE06-D3(BJ)": -1.25, "rev-vdW-DF2": -1.21, "RPBE": -1.18, "ωB97M-V on a cluster": -1.25}, {"member": "Si(110), with one H on each top Si atom; site 1; (*Si)(*SiH)₂SiH; bond to H", "note": "Its own record lists a doubt.", "r²SCAN+rVV10": -1.15, "CCSD(T) on a cluster": -1.3, "HSE06-D3(BJ)": -1.26, "rev-vdW-DF2": -1.21, "RPBE": -1.2, "ωB97M-V on a cluster": -1.27}, {"member": "Si(111), with one H on each top Si atom; site 1; (*Si)₃SiH; bond to H", "note": "Its own record lists a doubt.", "r²SCAN+rVV10": -1.13, "CCSD(T) on a cluster": -1.29, "HSE06-D3(BJ)": -1.25, "rev-vdW-DF2": -1.2, "RPBE": -1.18, "ωB97M-V on a cluster": -1.27}, {"member": "diamond(100)-(2×1), with one H on each dimer atom; site 1; (*C)₂(*CH)CH; bond to H", "note": "Its own record lists a doubt.", "r²SCAN+rVV10": -0.07, "CCSD(T) on a cluster": -0.09, "HSE06-D3(BJ)": -0.05, "rev-vdW-DF2": -0.04, "RPBE": -0.1, "ωB97M-V on a cluster": -0.08}, {"member": "diamond(111), with one H on each top C atom; site 1; (*C)₃CH; bond to H", "note": "Its own record lists a doubt.", "r²SCAN+rVV10": -0.25, "CCSD(T) on a cluster": -0.25, "HSE06-D3(BJ)": -0.24, "rev-vdW-DF2": -0.23, "RPBE": -0.32, "ωB97M-V on a cluster": -0.26}], "agreement": {"margin": 0.03, "all methods but CCSD(T) on a cluster and RPBE and ωB97M-V on a cluster": {"on_each_member's_sign": {"agree": 10, "disagree": 0}, "on_each_pair's_order": {"agree": 38, "disagree": 0, "too_close_to_tell": 7}}, "all methods": {"on_each_member's_sign": {"agree": 10, "disagree": 0}, "on_each_pair's_order": {"agree": 38, "disagree": 0, "too_close_to_tell": 7}}, "HSE06-D3(BJ) against r²SCAN+rVV10": {"on_each_member's_sign": {"agree": 10, "disagree": 0}, "on_each_pair's_order": {"agree": 38, "disagree": 0, "too_close_to_tell": 7}, "mean_difference": -0.055, "mean_absolute_difference_as_percent_of_the_mean_size": 6.9, "mean_absolute_difference_in_changes_between_members_as_percent_of_their_mean_size": 10.3}, "rev-vdW-DF2 against r²SCAN+rVV10": {"on_each_member's_sign": {"agree": 10, "disagree": 0}, "on_each_pair's_order": {"agree": 38, "disagree": 0, "too_close_to_tell": 7}, "mean_difference": -0.069, "mean_absolute_difference_as_percent_of_the_mean_size": 8.7, "mean_absolute_difference_in_changes_between_members_as_percent_of_their_mean_size": 12.2}, "RPBE against r²SCAN+rVV10": {"on_each_member's_sign": {"agree": 10, "disagree": 0}, "on_each_pair's_order": {"agree": 38, "disagree": 0, "too_close_to_tell": 7}, "mean_difference": -0.078, "mean_absolute_difference_as_percent_of_the_mean_size": 8.6, "mean_absolute_difference_in_changes_between_members_as_percent_of_their_mean_size": 6.9}, "ωB97M-V on a cluster against r²SCAN+rVV10": {"on_each_member's_sign": {"agree": 10, "disagree": 0}, "on_each_pair's_order": {"agree": 38, "disagree": 0, "too_close_to_tell": 7}, "mean_difference": -0.093, "mean_absolute_difference_as_percent_of_the_mean_size": 10.9, "mean_absolute_difference_in_changes_between_members_as_percent_of_their_mean_size": 14.0}, "CCSD(T) on a cluster against r²SCAN+rVV10": {"on_each_member's_sign": {"agree": 7, "disagree": 0}, "on_each_pair's_order": {"agree": 17, "disagree": 0, "too_close_to_tell": 4}, "mean_difference": -0.0829, "mean_absolute_difference_as_percent_of_the_mean_size": 12.4, "mean_absolute_difference_in_changes_between_members_as_percent_of_their_mean_size": 15.1}}}]}